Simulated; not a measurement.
{"formula": "AcCdIO6", "space_group": "P312", "property": "orbital make-up of the electronic states", "method": {"name": "r²SCAN, with Löwdin's projections of the states", "program": "our DFT code", "known_error": "In our tests on 61 crystals, our DFT code and VASP agreed within 0.05 eV on a centre and 1 point on a share nine times in ten, but another choice of orbitals often changes a share by 10 to 60% of itself, and typically moves a centre by 0.1 eV, or by 0.3 for an early metal's d and 0.7 for a metal's p."}, "notes": ["Our DFT code projects the states on free atoms' orbitals, made orthogonal by Löwdin's method, and our own script averages over energy, so counts and shares are approximate.", "A shell's centre is the mean energy of the middle 80% of its filled states, over all its element's atoms, and its marks are the means around their 10% and 90% points. Its count includes its share of the bonds, so a formally empty shell has one too.", "What a shell has below the lowest energy that is counted, as in the 2s bands of N, O and F, is left out, so its count can be short.", "In our tests against measurement (in arXiv:1505.05245 and arXiv:2007.11150), r²SCAN put the d states of Zn and Cd 1.6 to 3.2 eV too high.", "Energies are from the valence-band top, and states are counted down to −12 eV, or −17 for Cd 4d. A shell may have gaps between its marks, so its centre is a mean and needn't be a level. Weight in a distant band can pull a mark far out, and the centre too.", "The shares of the highest filled and the lowest empty state are means over any states that are degenerate with them. Those within 0.3 eV can differ, since a flatter band nearby can outweigh that state.", "The d shell of Ac is wide enough to take in part of the neighbours' states, so its weight in the filled states can be too high.", "The f shell of Ac is empty in the free atom, so its count is mixed in from other states, and its weight in the filled states depends much on the projection.", "These states are calculated without spin–orbit coupling, which would split I 5p.", "The remaining notes are on the crystal's structure and ground state.", "The gap in r²SCAN is typically 20 to 30% too narrow, by our tests."], "caution": "Some of these results are doubtful; see the notes after them.", "structure": {"cell": {"a": 5.552, "c": 5.174}, "sites": [["Cd", "1a", 0, 0, 0], ["Ac", "1d", "1/3", "2/3", 0.5], ["I", "1e", "2/3", "1/3", 0], ["O", "6l", 0.3864, 0.0579, 0.7901]], "relaxed_in": "r²SCAN", "starting_structure": "a calculated one from the Alexandria database"}, "values": {"filled_shells": {"Cd 4d": {"electrons_per_atom": 9.9, "centre_eV": -6.07, "lower_mark_eV": -6.8, "upper_mark_eV": -4.1}, "Ac 6d": {"electrons_per_atom": 1.0, "centre_eV": -2.98, "lower_mark_eV": -6.6, "upper_mark_eV": -0.8}, "Ac 5f": {"electrons_per_atom": 0.4, "centre_eV": -2.36, "lower_mark_eV": -5.7, "upper_mark_eV": -0.5}, "I 5p": {"electrons_per_atom": 1.4, "centre_eV": -5.86, "lower_mark_eV": -6.8, "upper_mark_eV": -4.9}, "O 2p": {"electrons_per_atom": 4.9, "centre_eV": -2.19, "lower_mark_eV": -5.7, "upper_mark_eV": -0.3}}, "shares_within_0.3_eV_of_the_valence_band_top_percent": {"O 2p": 90, "Cd 4d": 6, "Ac 6d": 2, "Ac 5f": 1, "the rest": 2}, "shares_within_0.3_eV_of_the_conduction_band_bottom_percent": {"O 2p": 34, "Ac 5f": 2, "Ac 6d": 1, "the rest": 62}, "shares_of_the_highest_filled_state_percent": {"O 2p": 91, "Cd 4d": 6, "Ac 6d": 1, "the rest": 2}, "shares_of_the_lowest_empty_state_percent": {"O 2p": 30, "Ac 5f": 2, "Ac 6d": 1, "the rest": 67}}, "ground_state": {"method": "r²SCAN", "program": "our DFT code", "energy_above_hull_meV_per_atom": 0, "magnetic_order": "none"}, "notes_on_the_results": {"notes": ["The rest of the states lies in shells that aren't named, such as most elements' outer s, or in no orbital, as between the atoms. At the conduction-band bottom it is so large that the named shells are a poor description. Most metals' empty p shells aren't projected on, so their neighbours' counts and shares take in part of that weight."]}, "run_times": {"this_property": ["Our DFT code, r²SCAN single point with density of states (9 atoms, 5×5×5 k-mesh, 1,584-point k-mesh for the density of states): 19 s on 16 vCPUs (Intel Xeon)."]}}